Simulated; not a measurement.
{"formula": "Sc3Rh", "space_group": "Pnma", "property": "Bader charges", "method": {"name": "r²SCAN, with Bader's analysis of the density", "program": "our DFT code", "known_error": "In our tests on over 100 crystals, our DFT code's and VASP's mean charges of an element differed by 0.01 e in the median, and by about 0.3 e at most, in perchlorates, where our DFT code's match a calculation with all the electrons."}, "notes": ["Sites are numbered by element in the order of the structure's list, and are given only where an element's atoms differ by 0.05 e or more.", "A Bader charge is not an oxidation state: in a salt it's usually smaller, and in an alloy it also counts how the atoms share the space.", "Our own script averages the atoms' charges, and gives any maximum of the density on a bond between two like atoms of a non-metal or metalloid to those atoms.", "Electrons between the atoms, as in an electride, count as an atom's unless the density has a maximum there."], "values": {"mean_charges_e": {"Sc": 1.06, "Rh": -3.18}, "charges_of_unlike_sites_e": {"Sc1": 0.77, "Sc2": 1.21}, "mean_basin_volumes_Å3": {"Sc": 16.1, "Rh": 37.2}}, "structure": {"cell": {"a": 6.642, "b": 8.48, "c": 6.061}, "sites": [["Sc", "4c", 0.0333, 0.25, 0.1043], ["Sc", "8d", 0.1806, 0.0563, 0.6817], ["Rh", "4c", 0.4024, 0.25, 0.9732]], "relaxed_in": "r²SCAN", "starting_structure": "a calculated one, made by putting other elements into a structure from the Materials Project or the Crystallography Open Database and relaxing it with the learned potential PET-OMat"}, "ground_state": {"method": "r²SCAN", "program": "our DFT code", "energy_above_hull_meV_per_atom": 9, "magnetic_order": "none"}, "run_times": {"this_property": ["Our DFT code, r²SCAN single point with Bader charges (16 atoms, 240 k-points): 25 s on 16 vCPUs (AMD EPYC)."]}}